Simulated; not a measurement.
{"formula": "InNb6Te3Se5", "space_group": "P-6", "property": "Bader charges", "method": {"name": "r²SCAN, with Bader's analysis of the density", "program": "our DFT code", "known_error": "In our tests on over 100 crystals, our DFT code's and VASP's mean charges of an element differed by 0.01 e in the median, and by about 0.3 e at most, in perchlorates, where our DFT code's match a calculation with all the electrons."}, "notes": ["Sites are numbered by element in the order of the structure's list, and are given only where an element's atoms differ by 0.05 e or more.", "A Bader charge is not an oxidation state: in a salt it's usually smaller, and in an alloy it also counts how the atoms share the space.", "Our own script averages the atoms' charges, and gives any maximum of the density on a bond between two like atoms of a non-metal or metalloid to those atoms.", "Electrons between the atoms, as in an electride, count as an atom's unless the density has a maximum there.", "The values leave out spin–orbit coupling."], "values": {"mean_charges_e": {"In": 0.6, "Nb": 1.12, "Te": -0.73, "Se": -1.02}, "charges_of_unlike_sites_e": {"Se1": -1.16, "Se2": -1.12, "Se3": -0.94}, "mean_basin_volumes_Å3": {"In": 26.6, "Nb": 15.2, "Te": 30.1, "Se": 24.1}}, "structure": {"cell": {"a": 10.337, "c": 3.551}, "sites": [["In", "1a", 0, 0, 0], ["Nb", "3j", 0.4856, 0.1115, 0], ["Nb", "3k", 0.1022, 0.6053, 0.5], ["Te", "3k", 0.0573, 0.3149, 0.5], ["Se", "1c", "1/3", "2/3", 0], ["Se", "1f", "2/3", "1/3", 0.5], ["Se", "3j", 0.3539, 0.296, 0]], "relaxed_in": "r²SCAN", "starting_structure": "a calculated one, made by putting other elements into a structure from the Materials Project or the Crystallography Open Database and relaxing it with the learned potential PET-OMat"}, "ground_state": {"method": "r²SCAN", "program": "our DFT code", "energy_above_hull_meV_per_atom": 21, "magnetic_order": "none"}, "run_times": {"this_property": ["Our DFT code, r²SCAN single point with Bader charges (15 atoms, 350 k-points): 18 s on 16 vCPUs (AMD EPYC)."]}}